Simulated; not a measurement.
{"series": "A radical breaks one of a surface atom's bonds (the surface: α-cristobalite SiO₂(101) with 4.9 F per nm²; the site: 1; the bond: to *O (a back bond); the atom's end groups: F₂; the atom's bonds to the solid: 2; the atom that the radical attacks: the reacting one; the earlier steps: 1 × HF)", "what_changes": "the etchant", "about": "These values are gathered from the members' own records, and the series may have further members that aren't given here. A pair of members is compared in the methods that have both. The methods disagree on it if two put it in opposite orders, each by more than any stated margin, and it's otherwise too close to tell if one is within that margin. Signs are counted likewise. A percentage is null where the mean size is within the margin. Agreement between methods doesn't show that they're right.", "quantities": [{"quantity": "the barrier from the lowest earlier minimum on the surface to the saddle, in eV", "methods_and_checks": ["Plane-wave PAW DFT on slabs in the DFT code, with no zero-point terms. A learned potential proposed the structures, r²SCAN+rVV10 converged them, and any other method is a single point on those. For five abstractions of H from silanes and germane by H or Br atoms in the gas, whose measured activation energies are 0.03 to 0.22 eV, r²SCAN+rVV10 and HSE06-D3(BJ) gave no barrier, and CCSD(T) on r²SCAN+rVV10's paths was 67% too low, so all missed our mark. The highest step of one atom's removal didn't predict the measured activation energies of eight whole etches of Si and SiO₂, and missed our mark. Three of those, all by halogens or their atoms, had a stage for which no path to a stable product was found, and the other five were off by 0.8 eV on average (about 80%). RPBE has no dispersion term, so can put a state that dispersion binds, as it does a large adsorbed molecule, far too high. The methods' agreement is therefore also counted without it. A value “on a cluster” is a hybrid's on the slab, corrected to the named method on a cluster that is cut from it, and so isn't independent of that hybrid's."], "members": [{"member": "Cl", "note": "Its own record lists a doubt.", "r²SCAN+rVV10": 1.46, "CCSD(T) on a cluster": 2.06, "HSE06-D3(BJ)": 1.66, "rev-vdW-DF2": 1.27, "RPBE": 1.11, "ωB97M-V on a cluster": 1.8}, {"member": "F", "note": "Its own record lists a doubt.", "r²SCAN+rVV10": 0.06, "CCSD(T) on a cluster": 0.25, "HSE06-D3(BJ)": 0.12, "rev-vdW-DF2": -0.01, "RPBE": 0.01, "ωB97M-V": 0.15}, {"member": "H", "note": "Its own record lists a doubt.", "r²SCAN+rVV10": 2.27, "CCSD(T) on a cluster": 2.98, "HSE06-D3(BJ)": 2.59, "rev-vdW-DF2": 1.89, "RPBE": 1.93, "ωB97M-V on a cluster": 2.82}], "agreement": {"margin": 0.03, "all methods but CCSD(T) on a cluster and RPBE and ωB97M-V on a cluster": {"on_each_member's_sign": {"agree": 2, "disagree": 0, "too_close_to_tell": 1}, "on_each_pair's_order": {"agree": 3, "disagree": 0}}, "all methods": {"on_each_member's_sign": {"agree": 2, "disagree": 0, "too_close_to_tell": 1}, "on_each_pair's_order": {"agree": 3, "disagree": 0}}, "HSE06-D3(BJ) against r²SCAN+rVV10": {"on_each_member's_sign": {"agree": 3, "disagree": 0}, "on_each_pair's_order": {"agree": 3, "disagree": 0}, "mean_difference": 0.193, "mean_absolute_difference_as_percent_of_the_mean_size": 15.3, "mean_absolute_difference_in_changes_between_members_as_percent_of_their_mean_size": 11.8}, "rev-vdW-DF2 against r²SCAN+rVV10": {"on_each_member's_sign": {"agree": 2, "disagree": 0, "too_close_to_tell": 1}, "on_each_pair's_order": {"agree": 3, "disagree": 0}, "mean_difference": -0.213, "mean_absolute_difference_as_percent_of_the_mean_size": 16.9, "mean_absolute_difference_in_changes_between_members_as_percent_of_their_mean_size": 14.0}, "CCSD(T) on a cluster against r²SCAN+rVV10": {"on_each_member's_sign": {"agree": 3, "disagree": 0}, "on_each_pair's_order": {"agree": 3, "disagree": 0}, "mean_difference": 0.5, "mean_absolute_difference_as_percent_of_the_mean_size": 39.6, "mean_absolute_difference_in_changes_between_members_as_percent_of_their_mean_size": 23.5}, "RPBE against r²SCAN+rVV10": {"on_each_member's_sign": {"agree": 2, "disagree": 0, "too_close_to_tell": 1}, "on_each_pair's_order": {"agree": 3, "disagree": 0}, "mean_difference": -0.247, "mean_absolute_difference_as_percent_of_the_mean_size": 19.5, "mean_absolute_difference_in_changes_between_members_as_percent_of_their_mean_size": 13.6}, "ωB97M-V on a cluster against r²SCAN+rVV10": {"on_each_member's_sign": {"agree": 2, "disagree": 0}, "on_each_pair's_order": {"agree": 1, "disagree": 0}, "mean_difference": 0.445, "mean_absolute_difference_as_percent_of_the_mean_size": 23.9, "mean_absolute_difference_in_changes_between_members_as_percent_of_their_mean_size": 25.9}}}, {"quantity": "the largest rise on the whole way from the reactants to the products, any desorption included, in eV", "methods_and_checks": ["Plane-wave PAW DFT on slabs in the DFT code, with no zero-point terms. A learned potential proposed the structures, r²SCAN+rVV10 converged them, and any other method is a single point on those. For five abstractions of H from silanes and germane by H or Br atoms in the gas, whose measured activation energies are 0.03 to 0.22 eV, r²SCAN+rVV10 and HSE06-D3(BJ) gave no barrier, and CCSD(T) on r²SCAN+rVV10's paths was 67% too low, so all missed our mark. The highest step of one atom's removal didn't predict the measured activation energies of eight whole etches of Si and SiO₂, and missed our mark. Three of those, all by halogens or their atoms, had a stage for which no path to a stable product was found, and the other five were off by 0.8 eV on average (about 80%). RPBE has no dispersion term, so can put a state that dispersion binds, as it does a large adsorbed molecule, far too high. The methods' agreement is therefore also counted without it. A value “on a cluster” is a hybrid's on the slab, corrected to the named method on a cluster that is cut from it, and so isn't independent of that hybrid's."], "members": [{"member": "Cl", "note": "Its own record lists a doubt.", "r²SCAN+rVV10": 1.46, "CCSD(T) on a cluster": 2.06, "HSE06-D3(BJ)": 1.66, "rev-vdW-DF2": 1.27, "RPBE": 1.24, "ωB97M-V on a cluster": 1.8}, {"member": "F", "note": "Its own record lists a doubt.", "r²SCAN+rVV10": 0.06, "CCSD(T) on a cluster": 0.32, "HSE06-D3(BJ)": 0.12, "rev-vdW-DF2": 0.0, "RPBE": 0.01, "ωB97M-V": 0.15}, {"member": "H", "note": "Its own record lists a doubt.", "r²SCAN+rVV10": 2.27, "CCSD(T) on a cluster": 2.98, "HSE06-D3(BJ)": 2.59, "rev-vdW-DF2": 1.89, "RPBE": 1.99, "ωB97M-V on a cluster": 2.82}], "agreement": {"margin": 0.03, "all methods but CCSD(T) on a cluster and RPBE and ωB97M-V on a cluster": {"on_each_member's_sign": {"agree": 2, "disagree": 0, "too_close_to_tell": 1}, "on_each_pair's_order": {"agree": 3, "disagree": 0}}, "all methods": {"on_each_member's_sign": {"agree": 2, "disagree": 0, "too_close_to_tell": 1}, "on_each_pair's_order": {"agree": 3, "disagree": 0}}, "HSE06-D3(BJ) against r²SCAN+rVV10": {"on_each_member's_sign": {"agree": 3, "disagree": 0}, "on_each_pair's_order": {"agree": 3, "disagree": 0}, "mean_difference": 0.193, "mean_absolute_difference_as_percent_of_the_mean_size": 15.3, "mean_absolute_difference_in_changes_between_members_as_percent_of_their_mean_size": 11.8}, "rev-vdW-DF2 against r²SCAN+rVV10": {"on_each_member's_sign": {"agree": 2, "disagree": 0, "too_close_to_tell": 1}, "on_each_pair's_order": {"agree": 3, "disagree": 0}, "mean_difference": -0.21, "mean_absolute_difference_as_percent_of_the_mean_size": 16.6, "mean_absolute_difference_in_changes_between_members_as_percent_of_their_mean_size": 14.5}, "CCSD(T) on a cluster against r²SCAN+rVV10": {"on_each_member's_sign": {"agree": 3, "disagree": 0}, "on_each_pair's_order": {"agree": 3, "disagree": 0}, "mean_difference": 0.523, "mean_absolute_difference_as_percent_of_the_mean_size": 41.4, "mean_absolute_difference_in_changes_between_members_as_percent_of_their_mean_size": 20.4}, "RPBE against r²SCAN+rVV10": {"on_each_member's_sign": {"agree": 2, "disagree": 0, "too_close_to_tell": 1}, "on_each_pair's_order": {"agree": 3, "disagree": 0}, "mean_difference": -0.183, "mean_absolute_difference_as_percent_of_the_mean_size": 14.5, "mean_absolute_difference_in_changes_between_members_as_percent_of_their_mean_size": 10.4}, "ωB97M-V on a cluster against r²SCAN+rVV10": {"on_each_member's_sign": {"agree": 2, "disagree": 0}, "on_each_pair's_order": {"agree": 1, "disagree": 0}, "mean_difference": 0.445, "mean_absolute_difference_as_percent_of_the_mean_size": 23.9, "mean_absolute_difference_in_changes_between_members_as_percent_of_their_mean_size": 25.9}}}, {"quantity": "the saddle's energy from the gas, in eV", "methods_and_checks": ["Plane-wave PAW DFT on slabs in the DFT code, with no zero-point terms. A learned potential proposed the structures, r²SCAN+rVV10 converged them, and any other method is a single point on those. For five abstractions of H from silanes and germane by H or Br atoms in the gas, whose measured activation energies are 0.03 to 0.22 eV, r²SCAN+rVV10 and HSE06-D3(BJ) gave no barrier, and CCSD(T) on r²SCAN+rVV10's paths was 67% too low, so all missed our mark. The highest step of one atom's removal didn't predict the measured activation energies of eight whole etches of Si and SiO₂, and missed our mark. Three of those, all by halogens or their atoms, had a stage for which no path to a stable product was found, and the other five were off by 0.8 eV on average (about 80%). RPBE has no dispersion term, so can put a state that dispersion binds, as it does a large adsorbed molecule, far too high. The methods' agreement is therefore also counted without it. A value “on a cluster” is a hybrid's on the slab, corrected to the named method on a cluster that is cut from it, and so isn't independent of that hybrid's."], "members": [{"member": "Cl", "note": "Its own record lists a doubt.", "r²SCAN+rVV10": 1.22, "CCSD(T) on a cluster": 1.94, "HSE06-D3(BJ)": 1.49, "rev-vdW-DF2": 1.05, "RPBE": 1.24, "ωB97M-V on a cluster": 1.64}, {"member": "F", "note": "Its own record lists a doubt.", "r²SCAN+rVV10": -0.31, "CCSD(T) on a cluster": 0.32, "HSE06-D3(BJ)": 0.01, "rev-vdW-DF2": -0.55, "RPBE": -0.21, "ωB97M-V": 0.05}, {"member": "H", "note": "Its own record lists a doubt.", "r²SCAN+rVV10": 2.19, "CCSD(T) on a cluster": 2.95, "HSE06-D3(BJ)": 2.55, "rev-vdW-DF2": 1.82, "RPBE": 1.99, "ωB97M-V on a cluster": 2.81}], "agreement": {"margin": 0.03, "all methods but CCSD(T) on a cluster and RPBE and ωB97M-V on a cluster": {"on_each_member's_sign": {"agree": 2, "disagree": 1}, "on_each_pair's_order": {"agree": 3, "disagree": 0}}, "all methods": {"on_each_member's_sign": {"agree": 2, "disagree": 1}, "on_each_pair's_order": {"agree": 3, "disagree": 0}}, "HSE06-D3(BJ) against r²SCAN+rVV10": {"on_each_member's_sign": {"agree": 2, "disagree": 0, "too_close_to_tell": 1}, "on_each_pair's_order": {"agree": 3, "disagree": 0}, "mean_difference": 0.317, "mean_absolute_difference_as_percent_of_the_mean_size": 25.5, "mean_absolute_difference_in_changes_between_members_as_percent_of_their_mean_size": 3.6}, "rev-vdW-DF2 against r²SCAN+rVV10": {"on_each_member's_sign": {"agree": 3, "disagree": 0}, "on_each_pair's_order": {"agree": 3, "disagree": 0}, "mean_difference": -0.26, "mean_absolute_difference_as_percent_of_the_mean_size": 21.0, "mean_absolute_difference_in_changes_between_members_as_percent_of_their_mean_size": 8.0}, "CCSD(T) on a cluster against r²SCAN+rVV10": {"on_each_member's_sign": {"agree": 2, "disagree": 1}, "on_each_pair's_order": {"agree": 3, "disagree": 0}, "mean_difference": 0.703, "mean_absolute_difference_as_percent_of_the_mean_size": 56.7, "mean_absolute_difference_in_changes_between_members_as_percent_of_their_mean_size": 5.2}, "RPBE against r²SCAN+rVV10": {"on_each_member's_sign": {"agree": 3, "disagree": 0}, "on_each_pair's_order": {"agree": 3, "disagree": 0}, "mean_difference": -0.0267, "mean_absolute_difference_as_percent_of_the_mean_size": 8.6, "mean_absolute_difference_in_changes_between_members_as_percent_of_their_mean_size": 12.0}, "ωB97M-V on a cluster against r²SCAN+rVV10": {"on_each_member's_sign": {"agree": 2, "disagree": 0}, "on_each_pair's_order": {"agree": 1, "disagree": 0}, "mean_difference": 0.52, "mean_absolute_difference_as_percent_of_the_mean_size": 30.5, "mean_absolute_difference_in_changes_between_members_as_percent_of_their_mean_size": 20.6}}}, {"quantity": "the adsorption energy, in eV", "methods_and_checks": ["Plane-wave PAW DFT on slabs in the DFT code, with no zero-point terms. A learned potential proposed the structures, r²SCAN+rVV10 converged them, and any other method is a single point on those. For five abstractions of H from silanes and germane by H or Br atoms in the gas, whose measured activation energies are 0.03 to 0.22 eV, r²SCAN+rVV10 and HSE06-D3(BJ) gave no barrier, and CCSD(T) on r²SCAN+rVV10's paths was 67% too low, so all missed our mark. The highest step of one atom's removal didn't predict the measured activation energies of eight whole etches of Si and SiO₂, and missed our mark. Three of those, all by halogens or their atoms, had a stage for which no path to a stable product was found, and the other five were off by 0.8 eV on average (about 80%). RPBE has no dispersion term, so can put a state that dispersion binds, as it does a large adsorbed molecule, far too high. The methods' agreement is therefore also counted without it. A value “on a cluster” is a hybrid's on the slab, corrected to the named method on a cluster that is cut from it, and so isn't independent of that hybrid's."], "members": [{"member": "Cl", "note": "Its own record lists a doubt.", "r²SCAN+rVV10": -0.24, "CCSD(T) on a cluster": -0.12, "HSE06-D3(BJ)": -0.17, "rev-vdW-DF2": -0.22, "RPBE": 0.13, "ωB97M-V on a cluster": -0.16}, {"member": "F", "note": "Its own record lists a doubt.", "r²SCAN+rVV10": -0.37, "CCSD(T) on a cluster": 0.07, "HSE06-D3(BJ)": -0.12, "rev-vdW-DF2": -0.54, "RPBE": -0.21, "ωB97M-V": -0.11}, {"member": "H", "note": "Its own record lists a doubt.", "r²SCAN+rVV10": -0.08, "CCSD(T) on a cluster": -0.03, "HSE06-D3(BJ)": -0.04, "rev-vdW-DF2": -0.07, "RPBE": 0.07, "ωB97M-V on a cluster": -0.01}], "agreement": {"margin": 0.03, "all methods but CCSD(T) on a cluster and RPBE and ωB97M-V on a cluster": {"on_each_member's_sign": {"agree": 3, "disagree": 0}, "on_each_pair's_order": {"agree": 2, "disagree": 1}}, "all methods": {"on_each_member's_sign": {"agree": 0, "disagree": 3}, "on_each_pair's_order": {"agree": 0, "disagree": 3}}, "HSE06-D3(BJ) against r²SCAN+rVV10": {"on_each_member's_sign": {"agree": 3, "disagree": 0}, "on_each_pair's_order": {"agree": 2, "disagree": 1}, "mean_difference": 0.12, "mean_absolute_difference_as_percent_of_the_mean_size": 52.2, "mean_absolute_difference_in_changes_between_members_as_percent_of_their_mean_size": 72.4}, "rev-vdW-DF2 against r²SCAN+rVV10": {"on_each_member's_sign": {"agree": 3, "disagree": 0}, "on_each_pair's_order": {"agree": 3, "disagree": 0}, "mean_difference": -0.0467, "mean_absolute_difference_as_percent_of_the_mean_size": 29.0, "mean_absolute_difference_in_changes_between_members_as_percent_of_their_mean_size": 65.5}, "CCSD(T) on a cluster against r²SCAN+rVV10": {"on_each_member's_sign": {"agree": 1, "disagree": 1, "too_close_to_tell": 1}, "on_each_pair's_order": {"agree": 1, "disagree": 2}, "mean_difference": 0.203, "mean_absolute_difference_as_percent_of_the_mean_size": 88.4, "mean_absolute_difference_in_changes_between_members_as_percent_of_their_mean_size": 134.5}, "RPBE against r²SCAN+rVV10": {"on_each_member's_sign": {"agree": 1, "disagree": 2}, "on_each_pair's_order": {"agree": 2, "disagree": 1}, "mean_difference": 0.227, "mean_absolute_difference_as_percent_of_the_mean_size": 98.6, "mean_absolute_difference_in_changes_between_members_as_percent_of_their_mean_size": 75.9}, "ωB97M-V on a cluster against r²SCAN+rVV10": {"on_each_member's_sign": {"agree": 1, "disagree": 0, "too_close_to_tell": 1}, "on_each_pair's_order": {"agree": 1, "disagree": 0}, "mean_difference": 0.075, "mean_absolute_difference_as_percent_of_the_mean_size": 46.9, "mean_absolute_difference_in_changes_between_members_as_percent_of_their_mean_size": 6.2}}}, {"quantity": "the reaction energy, in eV", "methods_and_checks": ["Plane-wave PAW DFT on slabs in the DFT code, with no zero-point terms. A learned potential proposed the structures, r²SCAN+rVV10 converged them, and any other method is a single point on those. For five abstractions of H from silanes and germane by H or Br atoms in the gas, whose measured activation energies are 0.03 to 0.22 eV, r²SCAN+rVV10 and HSE06-D3(BJ) gave no barrier, and CCSD(T) on r²SCAN+rVV10's paths was 67% too low, so all missed our mark. The highest step of one atom's removal didn't predict the measured activation energies of eight whole etches of Si and SiO₂, and missed our mark. Three of those, all by halogens or their atoms, had a stage for which no path to a stable product was found, and the other five were off by 0.8 eV on average (about 80%). RPBE has no dispersion term, so can put a state that dispersion binds, as it does a large adsorbed molecule, far too high. The methods' agreement is therefore also counted without it. A value “on a cluster” is a hybrid's on the slab, corrected to the named method on a cluster that is cut from it, and so isn't independent of that hybrid's."], "members": [{"member": "Cl", "note": "Its own record lists a doubt.", "r²SCAN+rVV10": 0.86, "CCSD(T) on a cluster": 1.24, "HSE06-D3(BJ)": 0.94, "rev-vdW-DF2": 0.86, "RPBE": 0.84, "ωB97M-V on a cluster": 1.03}, {"member": "F", "note": "Its own record lists a doubt. It's to the lowest product found, which is at another bond or site than the path. The path's own is -0.87 eV in r²SCAN+rVV10.", "r²SCAN+rVV10": -1.07, "CCSD(T) on a cluster": -0.8, "HSE06-D3(BJ)": -0.86, "rev-vdW-DF2": -1.22, "RPBE": -1.12, "ωB97M-V": -0.87}, {"member": "H", "note": "Its own record lists a doubt. It's to the lowest product found. The path's own is +1.73 eV in r²SCAN+rVV10.", "r²SCAN+rVV10": 1.66, "CCSD(T) on a cluster": 1.88, "HSE06-D3(BJ)": 1.74, "rev-vdW-DF2": 1.46, "RPBE": 1.37, "ωB97M-V on a cluster": 1.77}], "agreement": {"margin": 0.03, "all methods but CCSD(T) on a cluster and RPBE and ωB97M-V on a cluster": {"on_each_member's_sign": {"agree": 3, "disagree": 0}, "on_each_pair's_order": {"agree": 3, "disagree": 0}}, "all methods": {"on_each_member's_sign": {"agree": 3, "disagree": 0}, "on_each_pair's_order": {"agree": 3, "disagree": 0}}, "HSE06-D3(BJ) against r²SCAN+rVV10": {"on_each_member's_sign": {"agree": 3, "disagree": 0}, "on_each_pair's_order": {"agree": 3, "disagree": 0}, "mean_difference": 0.123, "mean_absolute_difference_as_percent_of_the_mean_size": 10.3, "mean_absolute_difference_in_changes_between_members_as_percent_of_their_mean_size": 4.8}, "rev-vdW-DF2 against r²SCAN+rVV10": {"on_each_member's_sign": {"agree": 3, "disagree": 0}, "on_each_pair's_order": {"agree": 3, "disagree": 0}, "mean_difference": -0.117, "mean_absolute_difference_as_percent_of_the_mean_size": 9.7, "mean_absolute_difference_in_changes_between_members_as_percent_of_their_mean_size": 7.3}, "CCSD(T) on a cluster against r²SCAN+rVV10": {"on_each_member's_sign": {"agree": 3, "disagree": 0}, "on_each_pair's_order": {"agree": 3, "disagree": 0}, "mean_difference": 0.29, "mean_absolute_difference_as_percent_of_the_mean_size": 24.2, "mean_absolute_difference_in_changes_between_members_as_percent_of_their_mean_size": 5.9}, "RPBE against r²SCAN+rVV10": {"on_each_member's_sign": {"agree": 3, "disagree": 0}, "on_each_pair's_order": {"agree": 3, "disagree": 0}, "mean_difference": -0.12, "mean_absolute_difference_as_percent_of_the_mean_size": 10.0, "mean_absolute_difference_in_changes_between_members_as_percent_of_their_mean_size": 9.9}, "ωB97M-V on a cluster against r²SCAN+rVV10": {"on_each_member's_sign": {"agree": 2, "disagree": 0}, "on_each_pair's_order": {"agree": 1, "disagree": 0}, "mean_difference": 0.14, "mean_absolute_difference_as_percent_of_the_mean_size": 11.1, "mean_absolute_difference_in_changes_between_members_as_percent_of_their_mean_size": 7.5}}}]}